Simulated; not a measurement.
{"formula": "CaNi4In2", "space_group": "I4/mcm", "property": "relaxed structure and formation energy", "method": {"name": "r²SCAN", "program": "dft", "known_error": "On alloys and other crystals with few anions or none in our tests, it missed measured formation enthalpies by 0.05 eV per atom and volumes by 1.5% on average. Its competing phases and elements may have used any of our builds. Put on one zero, their energies agreed within 0.13 meV per atom in nine of ten, but about one magnetic run in fifty ended in another state."}, "notes": ["A learned potential took the relaxation's first steps, and DFT finished it. No distortion of lower symmetry was looked for, except any that an order of spins or orbitals brings, so the crystal may be unstable against one.", "The hull is built from a list of measured and predicted phases of these elements, in the same method. Most of those were relaxed by a learned potential and then loosely by DFT, which in a few left the potential's cell as it was.", "In our tests the cohesive energies of 22 transition metals missed by 0.4 eV per atom on average, and a compound carries its elements' errors in proportion.", "The states at the Fermi level are averaged over about 0.1 eV.", "The formation energy is relative to fcc Ca, ferromagnetic fcc Ni and tetragonal In.", "Our list of phases has no other structure of this formula, so none was compared."], "structure": {"cell": {"a": 7.626, "c": 7.894}, "sites": [["Ca", "4a", 0, 0, 0.25], ["Ni", "16l", 0.1354, 0.6354, 0.1671], ["In", "8h", 0.3379, 0.8379, 0]], "relaxed_in": "r²SCAN", "before_relaxation": {"source": "a calculated one, made by putting other elements into a structure from the Materials Project or the Crystallography Open Database and relaxing it with the learned potential PET-OMat", "space_group": "I4/mcm", "cell": {"a": 7.695, "c": 7.943}, "sites": [["Ca", "4a", 0, 0, 0.25], ["Ni", "16l", 0.139, 0.639, 0.1683], ["In", "8h", 0.3407, 0.8407, 0]]}}, "values": {"formation_energy_eV_per_atom": -0.204, "energy_above_hull_meV_per_atom": 51, "cohesive_energy_eV_per_atom": 3.85, "band_gap_eV": 0.0, "states_at_fermi_level_per_eV_per_atom": 0.7, "unenhanced_sommerfeld_coefficient_mJ_per_K2_per_mol_of_atoms": 1.65, "density_g_per_cm3": 7.3, "volume_Å3_per_atom": 16.4, "magnetic_order": "none", "dimensions_of_bonding": 3, "is_polar": false, "nearest_neighbours_Å": {"Ni–Ni": 2.45, "Ni–In": 2.55, "Ca–Ni": 3.04}, "neighbours": {"Ca": "8 Ni at 3.04 Å, 8 In at 3.47 Å and 2 Ca at 3.95 Å", "Ni": "5 Ni at 2.45 to 2.92 Å, 4 In (1 at 2.55, 2 at 2.63 and 1 at 2.64 Å) and 2 Ca at 3.04 Å", "In": "8 Ni (2 at 2.55, 4 at 2.63 and 2 at 2.64 Å) and 4 Ca at 3.47 Å"}, "shortest_distances_of_other_pairs_Å": {"In–In": 3.5}, "lowest_mixture_of_other_formulas": [{"formula": "Ni", "share_of_atoms": 0.571}, {"formula": "CaIn2", "space_group": "P6_3/mmc", "share_of_atoms": 0.429, "formation_energy_eV_per_atom": -0.594, "structure_is_from": "the Materials Project"}], "energy_above_that_mixture_meV_per_atom": 51}, "notes_on_the_results": {"notes": ["No lower state came from starting with parallel or opposed spins."]}, "run_times": {"relaxation_and_ground_state": ["The learned potential PET-OMat, first guess at the structure, which DFT may not use (14 atoms): 9 s on 4 vCPUs (AMD EPYC).", "r²SCAN single point, 11 runs (14 atoms): from 16 s (45 k-points, spin-polarised) to 65 s (192 k-points, spin-polarised, light settings) on 4 vCPUs, summing to 5.4 min.", "r²SCAN relaxation (14 atoms, 192 k-points, 5 steps): 28 s on 4 vCPUs (Intel Xeon 6975P-C).", "r²SCAN single point with band energies (14 atoms, 192 k-points, bands at 94 k-points): 35 s on 4 vCPUs (Intel Xeon 6975P-C).", "Together these used 26 vCPU-minutes."]}}